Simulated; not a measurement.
{"material": "amorphous As₂₈Ge₂₁S₃₀Te₂₁", "family": "infrared chalcogenide glasses", "design": {"base": "As", "second": "Te", "second_percent": 21, "third": "S", "third_percent": 30, "fourth": "Ge", "fourth_percent": 21}, "nominal_atomic_percent": {"As": 28.0, "Ge": 21.0, "S": 30.0, "Te": 21.0}, "method": "One cell of this glass, which learned potentials quenched from the melt and DFT then relaxed. One cell's values scatter about the glass's. The melts were cooled under a load, which was chosen to bring six trial glasses near their measured densities. So fast a quench leaves more disorder than a real glass has, and the composition may really crystallise or unmix. VASP then calculated the cells in r²SCAN+rVV10 at one k-point, without spin. A cell counts as relaxed if no force is over 0.15 eV/Å. A learned potential proposes how the ions follow a strain or a field, and directions in which it slides are pinned. That can leave one cell's modulus a fifth too high. The moduli are Voigt's averages, an upper bound. Neighbours are counted within 0.4 Å of the sum of their covalent radii but not across four-membered rings, and their means are over the atoms. The mean bond length averages each kind of bond's median. The formation energy is from the elements' crystals and molecules, whose runs had their own cutoff and k-meshes, with no correction. The electrons' responses are plain r²SCAN's. The spectrum is of independent electrons on a finer mesh, with the empty bands raised by HSE06's shift. Tauc's line is fitted where α is 100,000 to 400,000 per cm. The index is at 1550 nm, from that spectrum alone. The index leaves out the defects' absorption, below the Tauc gap or under 0.25 eV in r²SCAN. A nearly gapless cell's index can be a fifth from the others'.", "check_against_measurements": {"summary": "Against measurements on chalcogenide films and glasses, this method's mean error, and its root-mean-square error in a change, were: density 3% low and 4% (32 cases, and 1 with no value); Young's modulus 14% low and 20% (32 cases); index 7% high and 11% (18 cases); dielectric constant κ 4% high and 24% (8 cases, and 2 with no value); Tauc gap 22% low and 29% (27 cases). Over amorphous materials of all sorts, they were 1% high and 2% for 50 bond lengths, and 1% high and 13% for 53 coordination numbers. Between like materials the Tauc gap did no better than predicting no change. There were too few cases to judge dielectric constant κ. No formation energy or thermal conductivity was compared.", "properties": {"density": {"bar": "met", "least_change_taken_as_resolved": "10%"}, "Young's modulus": {"bar": "missed, with an error in a change of 20%, against a bar of 13% and 44% for predicting no change", "least_change_taken_as_resolved": "22%"}, "refractive index": {"bar": "missed, with an error in a change of 11%, against a bar of 3.5% and 22% for predicting no change", "least_change_taken_as_resolved": "13%"}, "mean bond length": {"bar": "missed, with an error in a change of 2.7% among films, against a bar of 2% and 22% for predicting no change", "least_change_taken_as_resolved": "4%"}, "mean coordination number": {"bar": "missed, with an error in a change of 13% (15% among films), against a bar of 10% and 69% for predicting no change", "least_change_taken_as_resolved": "17%"}}, "failed": {"Tauc gap, between like materials": "an error in a change of 29%, against a bar of 9% and 24% for predicting no change"}}, "atoms_in_the_cell": {"As": 28, "Ge": 21, "S": 30, "Te": 21}, "density_g_per_cm3": 4.236, "youngs_modulus_gpa": 23.115, "mean_coordination": 2.68, "mean_bond_length_angstrom": 2.432, "formation_energy_ev_per_atom": -0.063, "refractive_index": 3.126, "tauc_gap_ev": 1.05, "bulk_modulus_gpa": 16.529, "shear_modulus_gpa": 9.122, "hse06_gap_between_levels_at_gamma_ev": 0.342, "failures": ["It gave no response to a field. Its gap in r²SCAN is under 0.25 eV, which is too narrow for a finite field."], "structure_from_the_learned_potential": {"cubic_cell_side_angstrom": 14.163, "positions_angstrom": {"As": [[3.037, 2.409, 7.924], [6.467, 6.013, 5.761], [3.668, 9.392, 12.594], [7.716, 13.608, 13.507], [8.411, 10.228, 13.736], [9.064, 12.521, 5.882], [2.425, 9.962, 1.789], [7.84, 5.379, 7.709], [11.178, 11.997, 4.7], [0.921, 4.747, 13.374], [9.715, 0.425, 3.06], [6.081, 1.356, 13.634], [2.53, 5.769, 2.083], [13.432, 1.441, 12.671], [12.402, 5.079, 7.486], [1.452, 5.401, 5.732], [2.711, 10.423, 4.206], [1.256, 2.984, 6.303], [12.425, 11.625, 6.825], [7.912, 2.083, 2.589], [2.201, 7.702, 11.513], [10.216, 11.877, 8.03], [13.148, 13.954, 7.247], [11.209, 2.439, 3.232], [3.421, 5.013, 4.262], [9.915, 0.641, 5.551], [2.959, 14.078, 7.315], [4.291, 6.411, 6.993]], "Ge": [[2.909, 8.444, 7.023], [5.2, 11.638, 6.934], [9.548, 7.36, 12.153], [13.079, 13.161, 12.836], [4.368, 13.857, 12.954], [9.241, 2.478, 0.538], [4.144, 11.688, 1.511], [10.901, 9.591, 4.151], [11.674, 10.733, 1.02], [8.61, 3.989, 11.593], [10.342, 10.671, 12.112], [11.832, 5.112, 10.974], [8.438, 7.44, 5.189], [0.212, 3.233, 2.56], [6.079, 3.978, 8.633], [3.791, 7.902, 1.669], [5.12, 9.901, 4.05], [2.132, 13.769, 13.896], [5.951, 12.06, 10.509], [11.94, 12.189, 10.779], [9.202, 3.856, 6.356]], "S": [[4.266, 13.539, 10.741], [1.024, 1.515, 14.096], [7.853, 12.941, 11.331], [11.323, 3.089, 1.04], [1.034, 12.274, 12.684], [11.383, 6.252, 9.131], [2.097, 8.389, 4.891], [9.819, 8.997, 10.686], [4.869, 7.943, 13.848], [9.567, 0.76, 13.282], [6.215, 0.821, 1.719], [6.228, 9.898, 5.975], [11.429, 6.327, 12.778], [9.473, 11.166, 1.299], [8.209, 4.221, 13.763], [5.941, 11.587, 2.83], [5.023, 2.883, 6.96], [8.719, 8.022, 14.104], [13.176, 1.449, 3.534], [8.177, 6.066, 10.93], [5.175, 11.9, 13.714], [12.086, 9.737, 13.266], [5.527, 7.918, 3.14], [8.82, 8.921, 3.541], [2.757, 13.421, 1.875], [6.725, 12.342, 8.419], [8.131, 1.895, 6.132], [12.383, 9.227, 2.515], [11.154, 3.251, 7.304], [10.665, 3.208, 11.102]], "Te": [[4.286, 4.116, 1.031], [0.298, 13.052, 9.356], [0.322, 1.575, 10.265], [13.54, 5.309, 4.147], [9.604, 5.299, 4.215], [2.501, 2.501, 4.029], [11.924, 8.129, 6.046], [0.861, 7.376, 13.702], [1.074, 13.7, 5.553], [7.003, 2.316, 10.408], [4.533, 5.873, 9.534], [3.389, 4.313, 12.59], [2.973, 10.849, 8.003], [5.661, 9.489, 10.853], [10.611, 14.072, 9.424], [12.735, 13.059, 1.265], [0.248, 4.687, 10.816], [0.482, 9.216, 10.235], [0.834, 7.409, 8.174], [9.547, 8.5, 7.3], [4.768, 13.708, 5.425]]}}, "structure_relaxed_by_dft": {"cubic_cell_side_angstrom": 14.174, "positions_angstrom": {"As": [[2.938, 2.383, 7.8], [6.424, 5.976, 5.744], [3.676, 9.414, 12.619], [7.749, 13.664, 13.482], [8.411, 10.244, 13.883], [9.07, 12.536, 5.958], [2.504, 9.963, 1.777], [7.783, 5.403, 7.737], [11.237, 11.935, 4.859], [0.837, 4.674, 13.276], [9.753, 0.431, 3.075], [6.074, 1.386, 13.656], [2.542, 5.737, 2.007], [13.45, 1.387, 12.732], [12.429, 5.292, 7.471], [1.497, 5.415, 5.617], [2.787, 10.49, 4.199], [1.181, 3.005, 6.135], [12.357, 11.527, 7.058], [7.907, 2.045, 2.549], [2.211, 7.697, 11.562], [10.106, 11.87, 8.168], [13.115, 13.91, 7.416], [11.128, 2.517, 3.27], [3.457, 4.868, 4.149], [9.953, 0.638, 5.589], [2.907, 14.071, 7.195], [4.28, 6.413, 6.993]], "Ge": [[2.945, 8.488, 7.024], [5.243, 11.669, 6.889], [9.525, 7.406, 12.194], [13.159, 13.085, 12.871], [4.386, 13.889, 12.937], [9.252, 2.461, 0.499], [4.252, 11.673, 1.465], [10.857, 9.564, 4.221], [11.715, 10.715, 1.115], [8.625, 4.034, 11.578], [10.327, 10.722, 12.257], [11.846, 5.169, 10.949], [8.365, 7.44, 5.21], [0.073, 3.256, 2.453], [6.045, 3.936, 8.636], [3.815, 7.874, 1.66], [5.163, 9.871, 4.029], [2.179, 13.758, 13.935], [5.966, 12.068, 10.491], [12.021, 12.054, 10.828], [9.201, 3.952, 6.35]], "S": [[4.305, 13.576, 10.714], [1.0, 1.452, 0.035], [7.894, 12.896, 11.314], [11.314, 3.134, 1.066], [1.104, 12.184, 12.783], [11.369, 6.39, 9.136], [2.107, 8.458, 4.901], [9.788, 9.077, 10.771], [4.911, 7.947, 13.849], [9.601, 0.835, 13.163], [6.222, 0.73, 1.699], [6.265, 9.897, 5.977], [11.423, 6.365, 12.77], [9.52, 11.159, 1.439], [8.224, 4.227, 13.756], [6.072, 11.478, 2.748], [5.028, 2.721, 7.018], [8.728, 8.016, 0.006], [13.109, 1.592, 3.663], [8.147, 6.117, 10.958], [5.246, 11.923, 13.656], [12.109, 9.718, 13.37], [5.499, 7.828, 3.184], [8.772, 8.971, 3.594], [2.909, 13.434, 1.88], [6.747, 12.389, 8.398], [8.189, 1.951, 6.133], [12.395, 9.195, 2.643], [11.263, 3.428, 7.154], [10.679, 3.267, 11.019]], "Te": [[4.363, 4.172, 0.946], [0.454, 13.091, 9.415], [0.384, 1.587, 10.347], [13.7, 5.543, 3.939], [9.575, 5.35, 4.177], [2.38, 2.435, 3.858], [11.833, 8.074, 6.237], [0.841, 7.286, 13.723], [0.953, 13.673, 5.535], [7.025, 2.321, 10.423], [4.459, 5.825, 9.536], [3.312, 4.155, 12.54], [2.982, 10.928, 7.935], [5.551, 9.489, 10.768], [10.739, 14.044, 9.52], [12.776, 13.046, 1.305], [0.249, 4.813, 10.693], [0.521, 9.258, 10.292], [0.791, 7.534, 8.169], [9.402, 8.486, 7.389], [4.741, 13.672, 5.303]]}}, "run_times": ["melt and quench on a learned NEP in LAMMPS, and an anneal on PET-MAD-S 1.6, 6 runs (100 atoms): 1,400 to 1,686 s each on 4 vCPUs (AMD EPYC).", "r²SCAN+rVV10 relaxation in VASP, 6 runs (100 atoms): 426 to 1,260 s each on 16 vCPUs (AMD EPYC, Intel Xeon).", "r²SCAN response to a field in VASP, 3 runs (100 atoms): 1,641 to 4,831 s each on 16 vCPUs (AMD EPYC).", "r²SCAN+rVV10 force constants in VASP, 3 runs (100 atoms): 447 to 631 s each on 16 vCPUs (AMD EPYC, Intel Xeon).", "r²SCAN+rVV10 elastic constants in VASP, 6 runs (100 atoms): 766 to 1,304 s each on 16 vCPUs (AMD EPYC).", "HSE06 levels in VASP, 4 runs (100 atoms): 209 to 216 s each on 16 vCPUs (AMD EPYC).", "r²SCAN optical spectrum in VASP, 4 runs (100 atoms): 607 to 945 s each on 16 vCPUs (AMD EPYC).", "r²SCAN response to a field in VASP, with no result: 58 s on 16 vCPUs (Intel Xeon)."]}